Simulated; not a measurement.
{"formula": "UPd2Ge2", "space_group": "I4/mmm", "property": "optical response and colour of a metal", "method": {"name": "r²SCAN", "program": "dft", "known_error": "In our tests on 21 metals, its reflectance near 633 nm missed the measured one by 4 percentage points in the median, but by 19 to 28 in copper, TiN and AuAl₂, and in an earlier test by 38 in VN."}, "notes": ["The spectrum is that of independent particles, without local fields or spin–orbit coupling. The free electrons' damping isn't calculated, but taken as 0.1 eV. The transitions between bands are smeared by 0.1 eV, and their lifetimes, which would smooth peaks and dips, are left out.", "A reflectance is a flat surface's at normal incidence, and the colour is that of its mirror reflection in daylight. They and ε are means over polarisations. The film is free-standing and has that mean ε, and the sunlight is AM1.5G. The sphere is far smaller than the wavelength, and a value for a range is a mean over photon energy.", "These are the figures of the magnetic order that is given, and can change much with that order. The plasma energy and colour can be far off if the moments are false. Correlation, which makes the electrons of a narrow f band heavier, is left out, so the real plasma energies are probably lower. Its magnetic order, with its orbitals, has less symmetry than the structure, and so adds to any difference between polarisations. Domains, or warmth, would average that part out. r²SCAN misplaces the f levels of uranium, so the transitions from or to them are unreliable.", "The lowest plasmon is taken as the first energy at which ε₁ rises through zero with an ε₂ under 2, or under 5 if that zero is sharp. The strongest peak of energy loss can lie far higher. Over 8 eV ε₁ often grazes zero, so the plasmon can be many eV wide, and another zero could have counted. Its energy hasn't been tested against measurement.", "The remaining notes are on the crystal's structure and ground state.", "A partly filled 5f shell has several states in r²SCAN, and a calculation can end in one that is up to 0.1 eV per atom above the lowest, with another gap and another ranking of the magnetic orders. In our tests, r²SCAN's volumes for metals with moments on uranium ran from 4% too small to 7% too large.", "DFT can miss strong correlation in the 5f bands of uranium, so the real states at the Fermi level may be quite different.", "r²SCAN can give a metal moments that are too large, or that the real one lacks, and can choose the wrong order."], "caution": "The crystal's structure or ground state is in some doubt; see the notes after the results.", "values": {"unscreened_plasma_energy_of_free_electrons_eV": 3.41, "least_unscreened_plasma_energy_over_polarisations_eV": 2.88, "polarisation_of_plasmon_and_onset": "along c", "lowest_plasmon_eV": 15.33, "interband_onset_eV": null, "reflectance_percent": {"450 nm": 44, "550 nm": 47, "633 nm": 48, "650 nm": 49}, "permittivity_at_633_nm": {"ε1": 0.15, "ε2": 14}, "interband_ε2": {"0.5 eV": 71, "0.75 eV": 46, "1 eV": 30, "1.25 eV": 19, "1.5 eV": 16, "2 eV": 14, "3 eV": 9.6, "5 eV": 9.3}, "colour_CIELAB": {"L*": 74, "a*": 0, "b*": 4, "C*": 4}, "sunlight_absorbed_by_an_opaque_piece_percent": 44, "daylight_through_a_10_nm_film_percent": 33, "width_of_hyperbolic_range_eV": 0.0, "absorption_of_a_small_sphere_in_water_um2_per_um3": {"400 to 700 nm": 20, "700 to 1350 nm": 7.0}, "mean_interband_ε2_from_800_to_2500_nm": 33}, "structure": {"cell": {"a": 4.209, "c": 10.454}, "sites": [["U", "2a", 0, 0, 0], ["Pd", "4d", 0, 0.5, 0.25], ["Ge", "4e", 0, 0, 0.3831]], "relaxed_in": "r²SCAN", "starting_structure": "a calculated one from the Materials Project"}, "ground_state": {"method": "r²SCAN", "program": "dft", "energy_above_hull_meV_per_atom": 0, "magnetic_order": "antiferromagnetic"}, "notes_on_the_results": {"notes": ["The free electrons' plasma energy is 3.41 eV (3.1 across c and 4.0 along c). The plasmon is given for light polarised along c, where the crystal conducts best. That polarisation's ε₁ first rises through zero at 3.12 eV, but with an ε₂ of 7.4 that is too damped to count as a plasmon. The lowest zero that is sharp, or has little loss, is the plasmon at 15.33 eV.", "For light polarised along c, the ε₂ of the transitions between bands is already over 1 at 0.3 eV, the lowest energy that is looked at, so no onset is given. A clear window, in which it stays under 1 just above the plasmon, is looked for only where the plasmon lies under 5 eV.", "At 633 nm, by axis, ε is 2.1 + 15i across c and −3.7 + 12i along c. Depending on the polarisation, the reflectance runs from 45 to 52%, a contrast of 7 points.", "The absorption of a small sphere of it in water has no strong, clear peak between 0.5 and 5 eV, but rises to 45 μm² per μm³ by 5 eV. The sphere's plasmon needs ε₁ near −3.5 and a small ε₂.", "From 1.52 eV to 3.13 eV, ε₁ is negative for one polarisation and positive for another, and that is the widest of several such stretches. But to count as hyperbolic it has to be larger in size than ε₂ in both, and no such range is 0.05 eV wide. Within that stretch it comes nearest at 2.60 eV, where ε is 2.3 + 12i across c and −2.7 + 11i along c.", "The remaining notes are on the crystal's structure and ground state.", "The ground state's moments on uranium are the spins alone, without the orbital moments that spin–orbit coupling brings. The real moments on uranium, and their order, may be quite different, and in many such metals they vanish.", "In its magnetic order, a distortion strains the crystal by up to 0.8% and shifts atoms by up to 0.02 Å, which is averaged out in the structure that is given."]}, "run_times": {"this_property": ["r²SCAN single point with independent-particle optics (10 atoms, 480 k-points, 99 empty bands, spin-polarised): 99 min on 16 vCPUs (AMD EPYC)."]}}